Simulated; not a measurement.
{"formula": "Cs2KTlO3", "space_group": "C2/m", "property": "Bader charges", "method": {"name": "r²SCAN+rVV10, with Bader's analysis of the density", "program": "our DFT code", "known_error": "In our tests on over 100 crystals, our DFT code's and VASP's mean charges of an element differed by 0.01 e in the median, and by about 0.3 e at most, in perchlorates, where our DFT code's match a calculation with all the electrons."}, "notes": ["A Bader charge is not an oxidation state: in a salt it's usually smaller, and in an alloy it also counts how the atoms share the space.", "Our own script averages the atoms' charges, and gives any maximum of the density on a bond between two like atoms of a non-metal or metalloid to those atoms.", "The values leave out spin–orbit coupling.", "The remaining notes are on the crystal's structure and ground state.", "The gap in r²SCAN+rVV10 is typically 20 to 30% too narrow, by our tests."], "values": {"mean_charges_e": {"Cs": 0.81, "K": 0.81, "Tl": 1.27, "O": -1.23}, "mean_basin_volumes_Å3": {"Cs": 33.5, "K": 19.6, "Tl": 20.6, "O": 18.4}}, "structure": {"cell": {"a": 7.121, "b": 11.52, "c": 8.081, "beta": 101.56}, "sites": [["Cs", "4g", 0, 0.2132, 0], ["Cs", "4i", 0.1494, 0, 0.3551], ["K", "4h", 0, 0.2797, 0.5], ["Tl", "4i", 0.3636, 0, 0.8144], ["O", "4i", 0.3223, 0, 0.0802], ["O", "8j", 0.2439, 0.1525, 0.6892]], "relaxed_in": "r²SCAN+rVV10", "starting_structure": "a calculated one, made by putting other elements into a structure from the Materials Project or the Crystallography Open Database and relaxing it with the learned potential PET-OMat"}, "ground_state": {"method": "r²SCAN+rVV10", "program": "our DFT code", "energy_above_hull_meV_per_atom": 23, "magnetic_order": "none"}, "run_times": {"this_property": ["Our DFT code, r²SCAN+rVV10 single point with Bader charges (14 atoms, 128 k-points): 19 s on 16 vCPUs (Intel Xeon)."]}}